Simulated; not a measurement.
{"formula": "K2Sc2ZrS6", "space_group": "C2/m", "property": "band gap", "method": {"name": "HSE06, without phonons or spin–orbit coupling, but for the values that name the coupling", "program": "dft", "known_error": "In our tests on 150 semiconductors to which it gave 1 to 4 eV, HSE06 missed the measured gap by 0.3 eV on average, and was up to about 1 eV too narrow in ionic ones."}, "notes": ["HSE06's band edges were sought on its k-mesh, at points where the ground state's bands lie at or near their edges, and where its own levels pointed to a narrower gap. So a place that symmetry doesn't fix is usually taken from those bands, and is only rough.", "Coordinates of k are in the reciprocal axes of the conventional cell."], "values": {"band_gap_eV": 2.46, "gap_type": "indirect", "valence_top_at": "Γ", "conduction_bottom_at": "zone-boundary point k = (0, 1, 0)", "least_direct_gap_eV": 3.08, "least_direct_gap_at": "near k = (0, 0.86, 0)", "band_gap_with_spin_orbit_eV": 2.42}, "structure": {"cell": {"a": 6.477, "b": 11.212, "c": 7.714, "beta": 106.37}, "sites": [["K", "4g", 0, 0.1674, 0], ["Sc", "4h", 0, 0.3332, 0.5], ["Zr", "2c", 0, 0, 0.5], ["S", "4i", 0.2674, 0, 0.308], ["S", "8j", 0.2305, 0.1653, 0.6923]], "relaxed_in": "r²SCAN+rVV10", "starting_structure": "a calculated one from the Alexandria database"}, "ground_state": {"method": "r²SCAN+rVV10", "program": "dft", "energy_above_hull_meV_per_atom": 0, "band_gap_eV": 1.84, "magnetic_order": "none"}, "notes_on_the_results": {"notes": ["The gap with spin–orbit coupling is HSE06's, less the 0.04 eV that the coupling takes from the gap in r²SCAN on this structure."]}, "run_times": {"this_property": ["HSE06 single point with band energies (11 atoms, 36 k-points, bands at 6 k-points): 26 s on 16 vCPUs (Intel Xeon).", "r²SCAN single point, 2 runs (11 atoms): 8 s (36 k-points) and 18 s (180 k-points) on 4 vCPUs (Intel Xeon).", "r²SCAN single point with band energies (11 atoms, 36 k-points, bands at 83 k-points): 10 s on 16 vCPUs (Intel Xeon).", "r²SCAN single point with band energies, 2 runs (11 atoms, 36 k-points): 7 s (bands at 15 k-points) and 10 s (bands at 34 k-points) on 4 vCPUs (AMD EPYC).", "r²SCAN+SOC single point with band energies (11 atoms, 36 k-points, with a search for the band edges over many further k-points): 14 s on 16 vCPUs (Intel Xeon).", "Together these used 16 vCPU-minutes.", "Of these, the runs added for a study of the band edges with spin–orbit coupling (methods run: r²SCAN, r²SCAN+SOC) used 9.3 vCPU-minutes.", "A calculation may also rest on runs that weren't added for it."]}}